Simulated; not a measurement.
{"material": "A free film of wurtzite (P6₃mc) AlN with (11-20) faces, 10 layers of cations thick, at +2% biaxial strain, bare", "series": ["A free film of wurtzite (P6₃mc) AlN with (11-20) faces, 10 layers of cations thick, bare. What changes is the strain.", "A free film of a compound in the phase wurtzite (P6₃mc) with (11-20) faces, 10 layers of cations thick, at +2% biaxial strain, bare. What changes is the compound."], "method": "Plane-wave PAW DFT in VASP 6.6.1, with static nuclei and a 600 eV cutoff, on a neutral periodic film of Al20N20 with 14 Å of vacuum and a dipole correction. It was cut from the crystal's r²SCAN+rVV10 structure (indexed on a cell of 3.102, 3.102 and 4.970 Å at 90.0°, 90.0° and 120.0°), with a face of 5.069 × 5.480 Å at 90.0°. Energies are on a 2×3 k-mesh that is shifted off Γ. Levels are on a 4×4 one with Γ, which can miss a band's edge, and so are HSE06's energies, as differences from r²SCAN+rVV10's. One-shot HSE06 is HSE06's energy and levels on r²SCAN+rVV10's orbitals, without self-consistency. There is no vibrational energy, substrate or electrode. The learned potential PET-MAD, with an electrostatic term of ours, relaxed 183 arrangements of a face on 1 cut between the layers of cations, with the inside held, and then 15 whole films. With its steps, r²SCAN+rVV10 relaxed 2 structures, and this is the lowest that keeps the phase. The others ended +0.08 eV from it. No larger cell was searched, and no other phase unless the film fell into it. Every atom was free, with no symmetry. The other functionals' values are single points on that structure and on its crystal's. By our own marks, a film keeps its phase if at most a twentieth of its middle layers' bonds break, as few are new, and as vectors they lie within 0.28 Å of the crystal's on average. A bond that moves by over 1.2 Å counts as broken.", "known_errors": ["r²SCAN+rVV10's bare surface energies, as means over Wulff shapes, against 17 measured on oxides, nearly all by calorimetry on powders: 28% off on average (our mark is 25%), and 7 are too large in size; the changes between them are 79% off (mark 50%), and 37 of 49 go the right way. This missed our marks. The measurements disagree too: monoclinic ZrO2 has 3.45 J/m² by its heat of solution (Radha et al., 2009), and 1.93 by that of adsorbing water (Drazin and Castro, 2015).", "r²SCAN+rVV10's shifts of the outer atoms, against 18 from diffraction on TiO2, Al2O3, MgO and ZnO: 64% off on average (our mark is 40%), and 12 are too large in size; 16 of 18 have the right sign. This missed our marks.", "The crystals' ionisation energies in HSE06, one-shot or self-consistent, against 9 from photoemission on oxides and GaN: 7% off on average (our mark is 10%), and 3 are too large in size; the changes between them are 71% off (mark 50%), and 24 of 27 go the right way. This missed our marks.", "A search with twice the effort, from another seed, found a lower form, by over 0.02 J/m², in 0 of 40 bare films that keep their phase. The largest gain was 0.00 J/m², or 0% of their mean surface energy.", "The records give the forms so found, but a film with no such start may have missed as much.", "In PBEsol, Quantum ESPRESSO's energies for each area differ from VASP's by 1.1% on average, in 82 of our bare films.", "On average over the 39 of our bare AlN films that had both, one-shot HSE06 differs from self-consistent HSE06 by 0.2% in the energy for each area, +0.12 eV (+1.9%) in the ionisation energy and +0.01 eV (+0.3%) in the gap."], "thickness_at_the_crystal's_density_nm": 1.53, "r²SCAN+rVV10_phase": "Of the 48 bonds that its middle has as cut, it has broken 0, and it has made 0 new. As vectors they lie 0.01 Å from the crystal's. The coordination there is 4.0. So it keeps its phase.", "energies": {"about": "The film's energy over that of its crystal under the same strain, for the area of its two faces, so it's their mean.", "surface_energy_J_per_m2": {"r²SCAN+rVV10": 2.59, "r²SCAN": 2.395, "PBEsol": 2.31, "LDA": 2.43, "one-shot HSE06": 2.306, "spread_as_percent_of_the_main_value": 11}, "the_compound's_usual_phase": "wurtzite (P6₃mc)", "the_film's_energy_over_that_phase's_crystal_meV_per_cation": {"r²SCAN+rVV10": 471.3, "r²SCAN": 435.0, "PBEsol": 413.3, "LDA": 448.6, "one-shot HSE06": 421.1}, "its_own_crystal's_part_of_that_meV_per_cation": {"r²SCAN+rVV10": 22.2, "r²SCAN": 19.7, "PBEsol": 12.9, "LDA": 27.2, "one-shot HSE06": 21.3}}, "r²SCAN+rVV10_stress": {"about": "The film's stress beyond its crystal's, as the mean of its two faces. It's positive where a face would shrink, and x is along the cell's first axis.", "surface_stress_N_per_m": {"xx": -1.46, "yy": -1.68, "xy": 0.0}, "the_crystal's_own_GPa": {"xx": 8.53, "yy": 8.62, "xy": 0.0}}, "r²SCAN+rVV10_polarisation": {"cations'_mean_shift_against_the_anions_along_x_y_and_the_normal_A": {"in_the_crystal": [0.613, 0.0, 0.0], "in_the_film's_middle": [0.613, 0.0, 0.0]}, "about_that_shift": "The film's is the crystal's, plus the mean change in each middle cation's offset from the centre of the 5 anions that are its nearest in the unstrained crystal.", "that_shift_in_the_middle_along_the_crystal's_as_percent_of_it": 100}, "levels_eV": {"the_top's_vacuum_over_the_bottom's": {"r²SCAN+rVV10": 0.0, "r²SCAN": 0.0, "PBEsol": 0.0, "LDA": 0.0}, "about_the_edges": "Against the vacuum beside each face. The film's own edges are its last filled and first empty levels, wherever in the film they lie. The crystal's edges are those of the bulk, placed by the mean potential at the middle layers' cations, so they leave out surface states and confinement.", "the_film's_own_edges": {"r²SCAN+rVV10": {"top": {"ionisation_energy": 5.99, "electron_affinity": 2.45}, "bottom": {"ionisation_energy": 5.99, "electron_affinity": 2.44}, "gap": 3.54}, "one-shot HSE06": {"top": {"ionisation_energy": 6.58, "electron_affinity": 2.31}, "bottom": {"ionisation_energy": 6.58, "electron_affinity": 2.31}, "gap": 4.27}}, "the_crystal's_edges": {"r²SCAN+rVV10": {"top": {"ionisation_energy": 6.32, "electron_affinity": 1.62}, "bottom": {"ionisation_energy": 6.32, "electron_affinity": 1.62}, "gap": 4.69}, "one-shot HSE06": {"top": {"ionisation_energy": 6.89, "electron_affinity": 1.52}, "bottom": {"ionisation_energy": 6.89, "electron_affinity": 1.52}, "gap": 5.37}}}, "r²SCAN+rVV10_structure": {"about": "Coordinations are Hoppe's effective ones, with their weighted bond lengths. An anion's charge is Bader's, with its hydrogens'. A face's anions are those down to 1.2 Å under its outer layer of cations.", "space_group_within_0.05_A": "Pca2_1", "its_cut_leaves_two_like_faces": true, "the_crystal": {"coordination": 4.0, "bond_A": 1.906, "bader_charge_e": 2.41, "anions": ["2 N on 4 cations at 1.91 Å, -2.41 e"]}, "layers_of_cations_from_the_top": {"coordination": [3.0, 4.0, 4.0, 4.0, 4.0, 4.0, 4.0, 4.0, 4.0, 3.0], "bond_A": [1.812, 1.899, 1.913, 1.905, 1.906, 1.906, 1.905, 1.913, 1.899, 1.812], "bader_charge_e": [2.35, 2.41, 2.41, 2.41, 2.41, 2.41, 2.41, 2.41, 2.41, 2.35]}, "spacings_between_them_A": [1.277, 1.602, 1.518, 1.54, 1.531, 1.54, 1.518, 1.602, 1.277], "their_changes_from_the_crystal's_percent": [-16.8, 4.4, -1.1, 0.4, -0.2, 0.4, -1.1, 4.4, -16.8], "each_face's_anions_and_any_foreign_ones_inside": {"top": ["2 N on 3 cations at 1.81 Å, -2.34 e"], "bottom": ["2 N on 3 cations at 1.81 Å, -2.34 e"]}, "cell_A": [[5.069, 0.0, 0.0], [0.0, 5.48, 0.0], [0.0, 0.0, 27.7]], "fractional_positions": {"N": "0.3616 0.8376 0.7480; 0.8616 0.1599 0.7480; 0.3696 0.3348 0.6945; 0.8696 0.6627 0.6945; 0.8726 0.1645 0.6386; 0.3726 0.8330 0.6386; 0.3719 0.3347 0.5831; 0.8719 0.6628 0.5830; 0.3721 0.8346 0.5277; 0.8721 0.1629 0.5277; 0.3722 0.3346 0.4723; 0.8722 0.6629 0.4723; 0.3720 0.8347 0.4169; 0.8720 0.1628 0.4169; 0.3728 0.3330 0.3614; 0.8728 0.6645 0.3614; 0.3697 0.8348 0.3055; 0.8697 0.1627 0.3055; 0.3618 0.3376 0.2520; 0.8618 0.6600 0.2520", "Al": "0.5120 0.1329 0.7420; 0.0120 0.8647 0.7420; 0.9907 0.3351 0.6959; 0.4907 0.6624 0.6959; 0.4928 0.1640 0.6380; 0.9928 0.8335 0.6380; 0.4929 0.6646 0.5832; 0.9929 0.3329 0.5832; 0.4932 0.1645 0.5276; 0.9932 0.8331 0.5276; 0.4932 0.6645 0.4724; 0.9932 0.3331 0.4724; 0.4930 0.1646 0.4168; 0.9930 0.8330 0.4168; 0.9930 0.3336 0.3620; 0.4930 0.6640 0.3620; 0.4909 0.1624 0.3041; 0.9909 0.8352 0.3041; 0.0121 0.3647 0.2580; 0.5121 0.6329 0.2580"}}, "run_times": ["a crystal's r²SCAN+rVV10 relaxation in VASP, with steps from PET-MAD, 2 runs (4 atoms): 162 to 253 s each on 8 vCPUs (AMD EPYC, Intel Xeon).", "a search of the faces with the learned potential PET-MAD, 2 runs (40 atoms): 80 to 131 s each on 16 vCPUs (Intel Xeon).", "a film's r²SCAN+rVV10 relaxation in VASP, with steps from PET-MAD, 2 runs (40 atoms): 366 to 386 s each on 16 vCPUs (AMD EPYC, Intel Xeon).", "a film's single points in VASP, in r²SCAN+rVV10, r²SCAN, PBEsol and the LDA, with Bader's charges by critic2 (40 atoms): 655 s on 16 vCPUs (AMD EPYC).", "a film's one-shot HSE06 single point in VASP, after one in r²SCAN+rVV10 (40 atoms): 634 s on 16 vCPUs (Intel Xeon).", "a crystal's single points in VASP, in r²SCAN+rVV10, r²SCAN, PBEsol and the LDA, with Bader's charges by critic2, 3 runs (4 atoms): 124 to 229 s each on 8 vCPUs (AMD EPYC, Intel Xeon).", "a crystal's one-shot HSE06 single point in VASP, after one in r²SCAN+rVV10, 3 runs (4 atoms): 73 to 125 s each on 8 vCPUs (AMD EPYC, Intel Xeon)."]}